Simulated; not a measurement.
{"formula": "YMgZnGa", "space_group": "F-43m", "property": "Bader charges", "method": {"name": "r²SCAN, with Bader's analysis of the density", "program": "our DFT code", "known_error": "In our tests on over 100 crystals, our DFT code's and VASP's mean charges of an element differed by 0.01 e in the median, and by about 0.3 e at most, in perchlorates, where our DFT code's match a calculation with all the electrons."}, "notes": ["A Bader charge is not an oxidation state: in a salt it's usually smaller, and in an alloy it also counts how the atoms share the space.", "Our own script averages the atoms' charges, and gives any maximum of the density on a bond between two like atoms of a non-metal or metalloid to those atoms.", "Electrons between the atoms, as in an electride, count as an atom's unless the density has a maximum there."], "values": {"mean_charges_e": {"Y": 1.44, "Mg": 1.54, "Zn": -1.26, "Ga": -1.72}, "mean_basin_volumes_Å3": {"Y": 16.6, "Mg": 6.7, "Zn": 26.1, "Ga": 30.4}}, "structure": {"cell": {"a": 6.835}, "sites": [["Y", "4a", 0, 0, 0], ["Mg", "4b", 0.5, 0.5, 0.5], ["Zn", "4c", 0.25, 0.25, 0.25], ["Ga", "4d", 0.75, 0.75, 0.75]], "relaxed_in": "r²SCAN", "starting_structure": "a calculated one from the Alexandria database"}, "ground_state": {"method": "r²SCAN", "program": "our DFT code", "energy_above_hull_meV_per_atom": 93, "magnetic_order": "none"}, "run_times": {"this_property": ["Our DFT code, r²SCAN single point with Bader charges (4 atoms, 14×14×14 k-mesh): 13 s on 4 vCPUs (AMD EPYC)."]}}